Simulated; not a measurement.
{"formula": "CaBiO2Cl", "space_group": "P2_1/m", "property": "infrared spectrum", "method": {"name": "r²SCAN, from the harmonic vibrations at Γ and the Born charges", "program": "dft", "known_error": "In our tests of r²SCAN on 200 measured infrared and Raman lines of 41 crystals, half of the frequencies were within 1.6% and nine in ten within 7%, soft ones worst, but no intensity was compared with a measurement."}, "notes": ["By symmetry, the optical modes are 10Ag + 5Bg, seen in Raman spectra alone; and 4Au + 8Bu, seen in infrared spectra alone.", "Only a few kinds of bond are examined in naming a mode's motion, so it may also stretch others.", "The lines are at their harmonic, transverse frequencies. Stability away from Γ wasn't calculated. Intensities are areas, averaged over directions and for a mole of the formula as it's written. A relative one has the largest as 100, and is null where symmetry forbids the line. Brackets give the direction of the field that is absorbed. Only the main shares of the kinetic energy are given.", "The values leave out spin–orbit coupling.", "The remaining notes are on the crystal's structure and ground state.", "With spin–orbit coupling a gap in r²SCAN is usually too narrow, so it needn't be nearer the real one than the gap without."], "values": {"infrared_active_lines": 12, "strongest_line_cm-1": 305, "its_intensity_km_per_mol": 1281, "total_intensity_km_per_mol": 3057, "highest_polar_longitudinal_frequency_cm-1": 621, "lines": [{"frequency_cm-1": 70, "symmetry": "Au (∥ b)", "relative_intensity": 6, "raman_active": false, "kinetic_energy": "Cl 83%, Bi 16%"}, {"frequency_cm-1": 80, "symmetry": "Bg", "relative_intensity": null, "raman_active": true, "kinetic_energy": "Bi 97%"}, {"frequency_cm-1": 86, "symmetry": "Ag", "relative_intensity": null, "raman_active": true, "kinetic_energy": "Bi 81%"}, {"frequency_cm-1": 87, "symmetry": "Bu (⊥ b)", "relative_intensity": 2, "raman_active": false, "kinetic_energy": "Cl 35%, Ca 28%, Bi 27%"}, {"frequency_cm-1": 95, "symmetry": "Bg", "relative_intensity": null, "raman_active": true, "kinetic_energy": "Cl 98%"}, {"frequency_cm-1": 111, "symmetry": "Bu (⊥ b)", "relative_intensity": 5, "raman_active": false, "kinetic_energy": "Cl 82%"}, {"frequency_cm-1": 129, "symmetry": "Au (∥ b)", "relative_intensity": 0, "raman_active": false, "kinetic_energy": "Ca 66%, Bi 15%"}, {"frequency_cm-1": 131, "symmetry": "Ag", "relative_intensity": null, "raman_active": true, "kinetic_energy": "Bi 65%, Cl 17%, Ca 16%"}, {"frequency_cm-1": 135, "symmetry": "Ag", "relative_intensity": null, "raman_active": true, "kinetic_energy": "Cl 81%"}, {"frequency_cm-1": 173, "symmetry": "Ag", "relative_intensity": null, "raman_active": true, "kinetic_energy": "Cl 94%"}, {"frequency_cm-1": 188, "symmetry": "Bg", "relative_intensity": null, "raman_active": true, "kinetic_energy": "Ca 89%"}, {"frequency_cm-1": 192, "symmetry": "Bu (⊥ b)", "relative_intensity": 11, "raman_active": false, "kinetic_energy": "Cl 53%, Ca 39%"}, {"frequency_cm-1": 200, "symmetry": "Ag", "relative_intensity": null, "raman_active": true, "kinetic_energy": "Ca 68%, Bi 29%"}, {"frequency_cm-1": 222, "symmetry": "Bu (⊥ b)", "relative_intensity": 15, "raman_active": false, "kinetic_energy": "Ca 78%"}, {"frequency_cm-1": 264, "symmetry": "Ag", "relative_intensity": null, "raman_active": true, "kinetic_energy": "Ca 93%"}, {"frequency_cm-1": 275, "symmetry": "Bu (⊥ b)", "relative_intensity": 13, "raman_active": false, "kinetic_energy": "O 74%, Ca 16%"}, {"frequency_cm-1": 277, "symmetry": "Ag", "relative_intensity": null, "raman_active": true, "kinetic_energy": "O 95%"}, {"frequency_cm-1": 305, "symmetry": "Au (∥ b)", "relative_intensity": 100, "raman_active": false, "kinetic_energy": "O 84%", "motion": "stretches Bi–O"}, {"frequency_cm-1": 321, "symmetry": "Ag", "relative_intensity": null, "raman_active": true, "kinetic_energy": "O 92%"}, {"frequency_cm-1": 389, "symmetry": "Bu (⊥ b)", "relative_intensity": 14, "raman_active": false, "kinetic_energy": "O 87%"}, {"frequency_cm-1": 403, "symmetry": "Bg", "relative_intensity": null, "raman_active": true, "kinetic_energy": "O 90%"}, {"frequency_cm-1": 421, "symmetry": "Au (∥ b)", "relative_intensity": 1, "raman_active": false, "kinetic_energy": "O 92%"}, {"frequency_cm-1": 442, "symmetry": "Bu (⊥ b)", "relative_intensity": 42, "raman_active": false, "kinetic_energy": "O 92%", "motion": "stretches Bi–O"}, {"frequency_cm-1": 475, "symmetry": "Ag", "relative_intensity": null, "raman_active": true, "kinetic_energy": "O 100%", "motion": "stretches Bi–O"}, {"frequency_cm-1": 520, "symmetry": "Bg", "relative_intensity": null, "raman_active": true, "kinetic_energy": "O 100%", "motion": "stretches Bi–O"}, {"frequency_cm-1": 560, "symmetry": "Bu (⊥ b)", "relative_intensity": 30, "raman_active": false, "kinetic_energy": "O 95%", "motion": "stretches Bi–O"}, {"frequency_cm-1": 592, "symmetry": "Ag", "relative_intensity": null, "raman_active": true, "kinetic_energy": "O 95%", "motion": "stretches Bi–O"}]}, "structure": {"cell": {"a": 6.432, "b": 4.106, "c": 7.758, "beta": 104.89}, "sites": [["Ca", "2e", 0.1727, 0.25, 0.4219], ["Bi", "2e", 0.1769, 0.25, 0.9076], ["O", "2e", 0.9725, 0.25, 0.098], ["O", "2e", 0.9906, 0.25, 0.6454], ["Cl", "2e", 0.5593, 0.25, 0.3187]], "relaxed_in": "r²SCAN", "starting_structure": "a calculated one from the Materials Project"}, "ground_state": {"method": "r²SCAN", "program": "dft", "energy_above_hull_meV_per_atom": 0, "magnetic_order": "none"}, "notes_on_the_results": {"notes": ["The Born charges, as means over directions and each element's atoms, are 2.46 for Ca, 3.57 for Bi, −2.31 for O and −1.42 for Cl. A line's dipole needn't follow from the mean Born charges, since their principal values run from 2.41 to 4.55 for Bi and from −3.67 to −1.02 for O.", "The remaining notes are on the crystal's structure and ground state.", "Without spin–orbit coupling, a wide gap in r²SCAN of an oxide of Bi is typically within about 10% of the measured edge of absorption."]}, "run_times": {"this_property": ["r²SCAN DFPT Γ-point phonons, permittivity and Born charges with their ground state (10 atoms, 50 k-points, further k-points of its own for the field's response): 23 s on 16 vCPUs (AMD EPYC)."]}}